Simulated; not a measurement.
{"material": "amorphous As₃₂Sn₇Te₆₁", "family": "infrared chalcogenide glasses", "design": {"base": "Te", "second": "As", "second_percent": 32, "third": "Sn", "third_percent": 7, "fourth": null, "fourth_percent": 0}, "nominal_atomic_percent": {"As": 32.0, "Sn": 7.0, "Te": 61.0}, "method": "One cell of this glass, which learned potentials quenched from the melt and DFT then relaxed. One cell's values scatter about the glass's. The melts were cooled under a load, which was chosen to bring six trial glasses near their measured densities. So fast a quench leaves more disorder than a real glass has, and the composition may really crystallise or unmix. VASP then calculated the cells in r²SCAN+rVV10 at one k-point, without spin. A cell counts as relaxed if no force is over 0.15 eV/Å. A learned potential proposes how the ions follow a strain or a field, and directions in which it slides are pinned. That can leave one cell's modulus a fifth too high. The moduli are Voigt's averages, an upper bound. Neighbours are counted within 0.4 Å of the sum of their covalent radii but not across four-membered rings, and their means are over the atoms. The mean bond length averages each kind of bond's median. The formation energy is from the elements' crystals and molecules, whose runs had their own cutoff and k-meshes, with no correction. The electrons' responses are plain r²SCAN's. The spectrum is of independent electrons on a finer mesh, with the empty bands raised by HSE06's shift. Tauc's line is fitted where α is 100,000 to 400,000 per cm. The index is at 1550 nm, from that spectrum alone. The index leaves out the defects' absorption, below the Tauc gap or under 0.25 eV in r²SCAN. A nearly gapless cell's index can be a fifth from the others'.", "check_against_measurements": {"summary": "Against measurements on chalcogenide films and glasses, this method's mean error, and its root-mean-square error in a change, were: density 3% low and 4% (32 cases, and 1 with no value); Young's modulus 14% low and 20% (32 cases); index 7% high and 11% (18 cases); dielectric constant κ 4% high and 24% (8 cases, and 2 with no value); Tauc gap 22% low and 29% (27 cases). Over amorphous materials of all sorts, they were 1% high and 2% for 50 bond lengths, and 1% high and 13% for 53 coordination numbers. Between like materials the Tauc gap did no better than predicting no change. There were too few cases to judge dielectric constant κ. No formation energy or thermal conductivity was compared.", "properties": {"density": {"bar": "met", "least_change_taken_as_resolved": "10%"}, "Young's modulus": {"bar": "missed, with an error in a change of 20%, against a bar of 13% and 44% for predicting no change", "least_change_taken_as_resolved": "22%"}, "refractive index": {"bar": "missed, with an error in a change of 11%, against a bar of 3.5% and 22% for predicting no change", "least_change_taken_as_resolved": "13%"}, "mean bond length": {"bar": "missed, with an error in a change of 2.7% among films, against a bar of 2% and 22% for predicting no change", "least_change_taken_as_resolved": "4%"}, "mean coordination number": {"bar": "missed, with an error in a change of 13% (15% among films), against a bar of 10% and 69% for predicting no change", "least_change_taken_as_resolved": "17%"}}, "failed": {"Tauc gap, between like materials": "an error in a change of 29%, against a bar of 9% and 24% for predicting no change"}}, "atoms_in_the_cell": {"As": 32, "Sn": 7, "Te": 61}, "density_g_per_cm3": 5.575, "youngs_modulus_gpa": 20.257, "mean_coordination": 2.56, "mean_bond_length_angstrom": 2.747, "formation_energy_ev_per_atom": 0.083, "refractive_index": 4.919, "tauc_gap_ev": 0.519, "bulk_modulus_gpa": 17.961, "shear_modulus_gpa": 7.72, "electronic_dielectric_constant": 18.825, "hse06_gap_between_levels_at_gamma_ev": 0.709, "failures": [], "structure_from_the_learned_potential": {"cubic_cell_side_angstrom": 14.655, "positions_angstrom": {"As": [[3.085, 11.129, 1.042], [5.039, 11.187, 12.835], [5.329, 3.253, 1.233], [11.236, 11.45, 1.898], [14.472, 0.77, 8.436], [13.652, 6.635, 5.515], [3.615, 11.232, 8.207], [6.196, 11.504, 10.635], [6.958, 0.238, 2.809], [11.831, 5.671, 0.157], [9.08, 12.467, 1.424], [12.35, 13.751, 1.676], [3.167, 14.051, 3.121], [9.212, 0.078, 11.636], [1.323, 8.397, 2.424], [8.053, 3.891, 10.861], [4.167, 4.678, 10.841], [1.953, 10.65, 3.237], [1.53, 14.26, 6.944], [5.92, 4.786, 3.064], [14.251, 9.432, 0.939], [4.959, 9.629, 9.566], [10.142, 13.762, 5.727], [10.45, 14.1, 0.16], [3.758, 1.662, 3.808], [1.983, 5.339, 7.433], [6.274, 4.414, 13.918], [5.862, 1.077, 4.891], [5.193, 13.389, 5.59], [14.291, 11.25, 2.651], [12.217, 13.969, 7.137], [6.257, 5.229, 9.682]], "Sn": [[8.034, 4.771, 6.249], [14.034, 1.663, 4.185], [6.826, 7.814, 11.598], [8.731, 11.373, 13.577], [7.967, 8.461, 3.745], [2.25, 14.1, 13.816], [10.464, 2.042, 8.327]], "Te": [[9.652, 4.779, 8.869], [0.959, 14.621, 1.862], [6.967, 9.872, 6.826], [10.216, 6.619, 5.257], [2.151, 1.931, 5.854], [1.448, 2.264, 9.903], [4.231, 4.645, 6.001], [1.029, 11.03, 14.04], [9.655, 8.782, 0.993], [10.303, 2.222, 12.791], [10.835, 10.922, 4.458], [14.17, 2.299, 13.793], [12.04, 11.839, 8.59], [1.164, 10.224, 8.142], [13.406, 9.83, 4.703], [8.96, 6.193, 12.769], [3.621, 8.522, 1.096], [7.216, 13.828, 13.128], [2.974, 13.02, 10.854], [14.5, 5.582, 0.413], [0.651, 5.645, 12.327], [13.248, 5.617, 8.003], [7.348, 6.473, 1.701], [5.473, 2.36, 12.465], [12.64, 8.385, 8.332], [5.661, 3.225, 8.091], [13.245, 2.651, 6.952], [7.282, 12.53, 4.154], [11.785, 7.417, 2.091], [14.064, 4.826, 3.66], [3.485, 5.809, 3.321], [2.943, 6.724, 9.422], [4.47, 6.179, 13.005], [14.169, 13.495, 5.367], [11.426, 12.277, 13.137], [12.109, 0.993, 10.519], [2.61, 2.412, 13.206], [4.355, 10.258, 5.858], [9.061, 12.659, 8.054], [2.772, 3.894, 1.127], [8.883, 2.704, 0.558], [9.979, 8.327, 7.402], [0.232, 12.364, 9.825], [10.816, 7.194, 10.958], [12.338, 8.642, 12.81], [7.828, 1.353, 9.761], [11.229, 0.632, 3.446], [1.512, 7.51, 6.013], [3.273, 9.619, 11.643], [4.993, 14.164, 1.203], [3.696, 0.633, 9.394], [6.125, 7.099, 6.208], [6.492, 9.358, 14.071], [8.501, 10.231, 10.762], [11.128, 3.712, 1.849], [6.259, 13.458, 7.928], [14.143, 14.396, 12.782], [14.619, 8.191, 11.384], [5.889, 10.603, 2.712], [9.073, 1.612, 5.879], [13.349, 3.585, 11.189]]}}, "structure_relaxed_by_dft": {"cubic_cell_side_angstrom": 14.858, "positions_angstrom": {"As": [[3.071, 11.147, 1.253], [4.921, 11.503, 13.099], [5.171, 3.284, 1.195], [11.313, 11.367, 1.851], [0.043, 0.919, 8.337], [13.638, 6.782, 5.715], [3.526, 11.472, 8.19], [6.141, 11.829, 10.89], [7.317, 0.117, 2.894], [11.865, 5.613, 0.205], [9.319, 12.735, 1.46], [12.603, 13.607, 1.562], [3.501, 14.177, 3.318], [9.33, 14.756, 11.876], [1.137, 8.376, 2.37], [7.945, 4.519, 11.078], [4.121, 4.962, 10.94], [1.891, 10.528, 3.372], [1.874, 14.774, 6.931], [5.715, 4.788, 3.105], [14.334, 9.698, 0.977], [4.896, 9.972, 9.703], [10.637, 13.863, 5.818], [10.779, 14.178, 0.014], [4.118, 1.655, 3.779], [1.784, 5.53, 7.685], [6.071, 4.453, 14.045], [6.246, 1.211, 4.938], [5.563, 13.851, 5.802], [14.511, 11.403, 2.829], [12.747, 14.188, 7.11], [6.177, 5.736, 9.793]], "Sn": [[8.184, 4.683, 6.314], [14.543, 1.781, 3.842], [6.525, 8.13, 11.836], [8.8, 11.41, 13.956], [8.066, 8.424, 3.718], [2.291, 14.377, 13.935], [9.881, 1.985, 8.769]], "Te": [[9.689, 4.826, 9.03], [1.288, 14.553, 1.948], [6.953, 10.635, 7.072], [10.501, 6.592, 5.482], [2.385, 2.207, 5.666], [1.611, 2.405, 9.907], [4.302, 4.933, 6.24], [1.105, 11.149, 14.348], [9.661, 8.788, 1.034], [10.129, 2.311, 12.834], [11.0, 10.955, 4.456], [14.052, 2.3, 13.715], [12.646, 11.843, 8.217], [1.177, 10.351, 8.373], [13.537, 9.879, 4.803], [8.738, 6.436, 12.844], [3.485, 8.546, 1.166], [7.387, 13.942, 13.432], [3.051, 13.428, 10.881], [14.518, 5.754, 0.286], [0.552, 5.626, 12.495], [13.61, 5.252, 8.032], [7.18, 6.486, 1.765], [5.259, 2.403, 12.64], [12.804, 8.194, 8.888], [5.901, 3.531, 8.33], [13.725, 2.705, 6.676], [7.544, 12.708, 4.386], [11.814, 7.383, 2.121], [14.148, 5.128, 3.76], [3.268, 5.761, 3.527], [2.707, 6.954, 9.695], [4.278, 6.24, 13.255], [14.723, 13.89, 5.32], [11.539, 12.13, 13.353], [12.117, 1.019, 10.178], [2.419, 2.472, 13.383], [4.429, 10.473, 5.913], [9.914, 12.73, 8.344], [2.635, 3.869, 1.189], [9.144, 2.791, 0.492], [10.29, 8.41, 7.521], [0.362, 12.706, 9.875], [10.804, 7.535, 11.004], [12.433, 8.6, 13.059], [7.629, 1.018, 10.16], [11.746, 0.385, 3.419], [1.381, 7.676, 6.235], [3.216, 9.948, 11.772], [5.306, 14.292, 1.371], [3.854, 0.812, 9.388], [6.342, 6.97, 6.113], [6.286, 9.631, 14.374], [8.381, 10.429, 11.101], [11.501, 3.495, 1.802], [6.867, 13.41, 8.093], [14.342, 14.512, 13.086], [14.719, 8.227, 11.592], [6.434, 10.825, 2.647], [9.7, 1.541, 6.04], [13.422, 3.449, 11.132]]}}, "run_times": ["melt and quench on a learned NEP in LAMMPS, and an anneal on PET-MAD-S 1.6, 6 runs (100 atoms): 1,003 to 1,765 s each on 4 vCPUs (AMD EPYC).", "r²SCAN+rVV10 relaxation in VASP, 6 runs (100 atoms): 728 to 1,794 s each on 16 vCPUs (AMD EPYC).", "r²SCAN response to a field in VASP, with no result, 3 runs: 73 to 12,685 s each on 16 vCPUs (AMD EPYC, Intel Xeon).", "r²SCAN+rVV10 elastic constants in VASP, 6 runs (100 atoms): 1,165 to 2,576 s each on 16 vCPUs (AMD EPYC).", "HSE06 levels in VASP, 4 runs (100 atoms): 221 to 476 s each on 16 vCPUs (AMD EPYC).", "r²SCAN optical spectrum in VASP, 4 runs (100 atoms): 683 to 1,313 s each on 16 vCPUs (AMD EPYC).", "r²SCAN response to a field in VASP (100 atoms): 1,717 s on 16 vCPUs (Intel Xeon).", "r²SCAN+rVV10 force constants in VASP (100 atoms): 886 s on 16 vCPUs (AMD EPYC)."]}